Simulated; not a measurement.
{"subject": "Diffusion of one Pt adatom on Cu(100)", "series": ["Adatoms on Cu(100), in which the adatom changes", "Pt adatoms on metals' fcc (100) faces, in which the substrate's metal changes"], "substrate": "The cell has Cu₈₀ and one adatom, in 10.07 × 10.07 Å at 90°, and is 22.6 Å high. It was cut from the fcc crystal (a = 3.561 Å in r²SCAN+rVV10), with close-packed rows along x, and its lowest 32 atoms are held. The clean slab was relaxed in each semilocal method, also from one random shake, which found nothing lower by over 0.02 eV. No other reconstruction was tried, whatever the real face does.", "method": {"r²SCAN+rVV10": "Plane-wave PAW in the DFT code, with a cutoff of 570 eV (the middle of a smooth one), 3 × 3 k-points centred on Γ, Gaussian smearing of 0.15 eV extrapolated to zero, and a dipole correction. Sites and saddles were run without spin, unless a test of each found a lower magnetic state. Each site and saddle is converged to 0.03 eV/Å on DFT's own forces, and each saddle's DFT curvature along its path is negative or nearly zero, unless a doubt says otherwise. Forces had an SCF tolerance of 1e-6 eV an atom, which is looser than the default. Each energy had the default, and the program's search for lower electronic states.", "PBEsol": "Converged in the same way at its own lattice constant (+0.1%), with a cutoff of 420 eV. Its points began at r²SCAN+rVV10's, and it had no search of its own for other sites or paths.", "RPBE": "Converged in the same way at its own lattice constant (+3.2%), with a cutoff of 420 eV. Its points began at r²SCAN+rVV10's, and it had no search of its own for other sites or paths.", "search": "The learned potential PET-MAD-S v1.6.0, corrected to this case's 12 r²SCAN+rVV10 points, proposed the structures. From 5 unlike places it found 1 site and traced 1 path between sites, and 2 exchanges with one surface atom, of which DFT followed the lowest if it came within about 0.6 eV of the hops. Every energy here is DFT's, but which sites a saddle joins, and the stability of each point in other directions, rest on that corrected potential.", "left_out": "The energies have no zero-point or thermal part, and no spin–orbit coupling. The cell is neutral, and the surface has no defects but those named."}, "known_errors": ["Against 87 measured barriers on flat faces, mostly of metals, r²SCAN+rVV10's median error is 26% (0.08 eV), more often too high than too low, which misses our mark of 20%. Between cases that share an adatom or a substrate and differ by over 0.1 eV, it has the right order in 169 of 186 pairs, with a mean error of 47% of the mean difference. The measurements have errors too, and those of different laboratories sometimes differ severalfold. On the 67 that all three have, the median errors are 25% in r²SCAN+rVV10, 26% in PBEsol and 19% in RPBE.", "Against 26 measured adsorption energies of metal atoms, nearly all on metals, r²SCAN+rVV10's median error is 26% (0.53 eV; always guessing the measured median gives 15%), and it binds too strongly in 21. That misses our mark of 10%.", "A harder search from other starts, begun on another potential, was made for 24 random cases of this sort. It changed none of 31 barriers by over 0.03 eV, and 2 more had a value in only one of the searches. Rearranged structures are only met by chance, and it met one over 0.1 eV below the usual search's lowest in 1 of those cases. In one its lowest site was 1.6 eV (20%) higher.", "In 15 random cases on flat metals, two more layers with a finer k-mesh and more vacuum changed barriers by a mean of 0.01 eV (2% of their mean size) and at most 0.03 eV, and adsorption energies by a mean of 0.04 eV (1% or less of their mean size) and at most 0.14 eV. In 1 case the larger cell gave no barrier. In one more the two cells' lowest sites were unlike structures, 2.8 eV apart.", "In 11 random cases on flat metals, a wider cell changed barriers by a mean of 0.01 eV (3% of their mean size) and at most 0.07 eV, and adsorption energies by a mean of 0.04 eV (1% of their mean size) and at most 0.11 eV. In one more the two cells' lowest sites were unlike structures, 1.1 eV apart."], "meanings": "An adsorption energy is from the clean slab and the free atom, and is negative where the atom binds. A barrier for hopping is the highest saddle on the lowest route that was found from the adatom's lowest site to a copy of it, less that site's energy. A structure counts as rearranged, and not as a site, if an atom of the slab has left its place, or if the adatom lies over 2 Å below where it would touch the slab from above (by covalent radii). In an exchange the adatom takes a surface atom's place, and that atom becomes the adatom. Its barrier also counts from the lowest site.", "energies_eV": {"barrier for hopping, in the easiest direction": {"r²SCAN+rVV10": 1.019, "PBEsol": 1.022, "RPBE": 0.913}, "barrier for exchange with a surface atom": {"r²SCAN+rVV10": 0.805, "PBEsol": 0.798, "RPBE": 0.709}, "adsorption energy": {"r²SCAN+rVV10": -5.408, "PBEsol": -5.588, "RPBE": -4.388}}, "agreement_between_methods": ["The barrier for hopping spans 0.109 eV among these 3 methods, or 11% of their mean size.", "The adsorption energy spans 1.200 eV among these 3 methods, or 23% of their mean size.", "Of the easiest hop and exchange, exchange is lower in r²SCAN+rVV10, PBEsol and RPBE.", "They agree on the sign of each energy that more than one of them gives."], "rates_per_second": {"about": "At 25, 100, 250 and 400 °C, for crossing one copy of that saddle from the site that its barrier counts from, by transition-state theory with no tunnelling or recrossing. Every method takes r²SCAN+rVV10's prefactors, which treat the adatom alone, on a held slab, as a quantum harmonic oscillator. The prefactors haven't been checked against measurements, and an error of 0.1 eV in a barrier changes a rate 49-fold at 25 °C and 5.6-fold at 400 °C.", "hopping, in the easiest direction": {"prefactor": "2.6e12, 2.6e12, 2.6e12, 2.6e12 (from vibrations of 2.9, 2.9 and 4.0 THz at the site, and 2.9 and 4.3 THz across the saddle)", "r²SCAN+rVV10": "1.5e-5, 4.4e-2, 3.9e2, 6.0e4", "PBEsol": "1.4e-5, 4.0e-2, 3.7e2, 5.7e4", "RPBE": "9.5e-4, 1.2e0, 4.1e3, 3.7e5", "fastest_over_slowest": "70, 30, 11, 6.5"}, "exchange with a surface atom": {"prefactor": "2.6e12, 2.6e12, 2.6e12, 2.6e12 (assumed to be that for hopping in the easiest direction, so these rates may be tenfold off or more)", "r²SCAN+rVV10": "6.4e-2, 3.4e1, 4.5e4, 2.4e6", "PBEsol": "8.3e-2, 4.3e1, 5.3e4, 2.7e6", "RPBE": "2.7e0, 6.8e2, 3.8e5, 1.3e7", "fastest_over_slowest": "42, 20, 8.4, 5.2"}}, "routes_in_r²SCAN+rVV10": {"barrier for hopping, in the easiest direction": "Routes of this height span the whole plane. On the corrected potential one of them has 1 move, of 2.5 Å, and advances by (-2.5, 0.0) Å.", "barrier for exchange with a surface atom": "On the corrected potential the Cu atom that is pushed out ends 3.7 Å from where the adatom was."}, "sites_and_saddles_in_r²SCAN+rVV10": {"lowest site": {"place": "a fourfold hollow", "nearest_neighbours_A": "4 Cu at 2.44", "height_over_the_clean_slab's_outermost_atom_A": 1.64, "most_displaced_atom_of_the_slab": "Cu, by 0.09 Å", "adatom's_Bader_charge_e": -0.56, "adatom's_Hirshfeld_moment_muB": 0.0, "change_in_the_work_function_eV": 0.05, "atoms_around_the_adatom_A": "Pt 0.00 0.00 0.00; Cu -1.31 -1.31 -1.59; Cu -1.31 1.31 -1.59; Cu 1.31 -1.31 -1.59; Cu 1.31 1.31 -1.59; Cu 0.00 0.00 -3.35; Cu 0.00 -2.51 -3.37; Cu 0.00 2.51 -3.37; Cu -2.51 0.00 -3.37"}, "saddle of the hop": {"energy_over_the_lowest_site_eV": 1.019, "place": "a bridge", "nearest_neighbours_A": "2 Cu at 2.33", "height_over_the_clean_slab's_outermost_atom_A": 1.76, "most_displaced_atom_of_the_slab": "Cu, by 0.18 Å", "adatom's_Bader_charge_e": -0.51, "adatom's_Hirshfeld_moment_muB": 0.0, "change_in_the_work_function_eV": 0.07, "adatom's_rough_share_of_the_motion_along_the_path": 0.9, "atoms_around_the_adatom_A": "Pt 0.00 0.00 0.00; Cu 1.40 0.00 -1.87; Cu -1.40 0.00 -1.87; Cu -1.25 -2.46 -1.67; Cu 1.25 2.46 -1.67; Cu -1.25 2.46 -1.67; Cu 1.25 -2.46 -1.67; Cu 0.00 -1.27 -3.52; Cu 0.00 1.27 -3.52"}, "saddle of the exchange": {"energy_over_the_lowest_site_eV": 0.805, "nearest_neighbours_A": "2 Cu at 2.36, 1 Cu at 2.38, 1 Cu at 2.56, 1 Cu at 2.68", "height_over_the_clean_slab's_outermost_atom_A": 1.06, "most_displaced_atom_of_the_slab": "Cu, by 1.51 Å, with its neighbours 2 Cu at 2.27, 1 Pt at 2.38, 1 Cu at 2.47, 1 Cu at 2.60 Å", "adatom's_Bader_charge_e": -0.6, "adatom's_Hirshfeld_moment_muB": 0.0, "change_in_the_work_function_eV": 0.19, "adatom's_rough_share_of_the_motion_along_the_path": 0.44, "atoms_around_the_adatom_A": "Pt 0.00 0.00 0.00; Cu -0.98 1.87 -1.05; Cu 1.87 -0.98 -1.05; Cu -1.68 -1.68 -0.14; Cu 1.67 1.67 -0.99; Cu 0.36 0.36 -2.63; Cu -2.12 0.45 -2.76; Cu 0.45 -2.12 -2.76; Cu -0.72 -3.51 -1.08; Cu -3.51 -0.72 -1.08; Cu -2.04 -2.04 -2.69; Cu 1.75 -3.43 -1.08; Cu -3.43 1.75 -1.08; Cu 2.91 0.42 -2.80; Cu 0.42 2.91 -2.80"}, "end of the exchange": {"nearest_neighbours_A": "1 Cu at 2.46, 2 Cu at 2.54, 1 Cu at 2.56, 2 Cu at 2.58, 3 Cu at 2.60", "height_over_the_clean_slab's_outermost_atom_A": 0.12, "most_displaced_atom_of_the_slab": "Cu, by 2.50 Å, with its neighbours 1 Cu at 2.37, 2 Cu at 2.42, 1 Pt at 2.46 Å", "place": "in the place of the atom that it pushed out", "adatom's_Bader_charge_e": -0.69, "adatom's_Hirshfeld_moment_muB": 0.0, "change_in_the_work_function_eV": -0.09, "atoms_around_the_adatom_A": "Pt 0.00 0.00 0.00; Cu -1.36 -1.36 1.52; Cu 2.54 -0.03 -0.10; Cu -0.03 2.54 -0.10; Cu 1.25 1.25 -1.86; Cu 1.24 -1.29 -1.86; Cu -1.29 1.24 -1.86; Cu -1.29 -1.29 -1.85; Cu -2.60 -0.02 -0.06; Cu -0.02 -2.60 -0.06; Cu 2.49 2.49 -0.11; Cu 2.49 -2.55 -0.11; Cu -2.55 2.49 -0.11; Cu -0.02 -0.02 -3.64; Cu -2.59 -2.59 -0.09"}}, "clean_surface": {"work_function_eV": {"r²SCAN+rVV10": 4.6, "PBEsol": 4.63, "RPBE": 4.31}, "top_layer's_d_band_centre_from_the_Fermi_level_eV": {"r²SCAN+rVV10": {"Cu": -2.51}}}, "free_atom": {"moment_muB": {"r²SCAN+rVV10": 2.0, "PBEsol": 2.0, "RPBE": 2.0}, "has_fractional_occupations_in": ["PBEsol"]}, "run_times": ["r²SCAN+rVV10 relaxation of a bulk metal in the DFT code (1 atoms): 8 s on 8 vCPUs (AMD EPYC).", "r²SCAN+rVV10 relaxation of a clean slab (80 atoms): 375 s on 16 vCPUs (AMD EPYC).", "search for sites and paths on the learned potential PET-MAD-S v1.6.0 (81 atoms): 153 s on 8 vCPUs (AMD EPYC).", "r²SCAN+rVV10 single points that steer the search in the DFT code, 3 runs (81 atoms): 275 to 400 s each on 16 vCPUs (AMD EPYC, Intel Xeon, Intel Xeon 6975P-C).", "search for sites and paths on the learned potential PET-MAD-S v1.6.0, corrected to the DFT points so far, 2 runs (81 atoms): 244 to 309 s each on 8 vCPUs (AMD EPYC).", "r²SCAN+rVV10 points that settle a minimum, and its search for lower states, in the DFT code, 2 runs (81 atoms): 789 to 1,455 s each on 16 vCPUs (AMD EPYC, AMD EPYC 9755).", "r²SCAN+rVV10 points that settle a saddle, and its search for lower states, in the DFT code, 2 runs (81 atoms): 947 to 2,062 s each on 16 vCPUs (Intel Xeon).", "r²SCAN+rVV10 single point of a clean slab, with the search for lower states, in the DFT code (80 atoms): 904 s on 16 vCPUs (AMD EPYC).", "r²SCAN+rVV10 states of a free atom in the DFT code (1 atoms): 323 s on 8 vCPUs (AMD EPYC).", "r²SCAN+rVV10 single points for the adatom's vibrations in the DFT code, 2 runs (81 atoms): 505 to 833 s each on 16 vCPUs (AMD EPYC 9755, Intel Xeon 6975P-C).", "PBEsol relaxation of a bulk metal in the DFT code (1 atoms): 7 s on 8 vCPUs (AMD EPYC).", "PBEsol relaxation of a clean slab, 2 runs (80 atoms): 21 to 191 s each on 16 vCPUs (AMD EPYC).", "PBEsol single point of a clean slab, with the search for lower states, in the DFT code (80 atoms): 195 s on 16 vCPUs (AMD EPYC).", "PBEsol states of a free atom in the DFT code (1 atoms): 16 s on 8 vCPUs (AMD EPYC).", "PBEsol points that settle a minimum, and its search for lower states, in the DFT code (81 atoms): 508 s on 16 vCPUs (AMD EPYC 9755).", "PBEsol points that settle a saddle, and its search for lower states, in the DFT code, 2 runs (81 atoms): 309 to 337 s each on 16 vCPUs (AMD EPYC, Intel Xeon).", "RPBE relaxation of a bulk metal in the DFT code (1 atoms): 6 s on 8 vCPUs (AMD EPYC).", "RPBE relaxation of a clean slab, 2 runs (80 atoms): 19 to 221 s each on 16 vCPUs (AMD EPYC).", "RPBE single point of a clean slab, with the search for lower states, in the DFT code (80 atoms): 235 s on 16 vCPUs (AMD EPYC).", "RPBE states of a free atom in the DFT code (1 atoms): 24 s on 8 vCPUs (AMD EPYC).", "RPBE points that settle a minimum, and its search for lower states, in the DFT code (81 atoms): 351 s on 16 vCPUs (Intel Xeon 6975P-C).", "RPBE points that settle a saddle, and its search for lower states, in the DFT code, 2 runs (81 atoms): 336 to 625 s each on 16 vCPUs (Intel Xeon, Intel Xeon 6975P-C)."]}